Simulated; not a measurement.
{"formula": "MnSiO3", "space_group": "P-1", "property": "effective masses", "method": {"name": "r²SCAN+U without spin–orbit coupling or phonons, as the bare bands' conductivity masses, averaged over each edge's carriers at 300 K", "program": "The DFT code and BoltzTraP2 26.3.1"}, "notes": ["A carrier's mass is the harmonic mean over directions.", "The distance to the next band is the least at one k-point, among the states within 0.1 eV of the edge.", "A density-of-states mass is that of one band with both spins which would hold as many carriers.", "The moments are held in their order, which a real crystal may have lost at 300 K. Another order, even of nearly the same energy, can halve or double a heavy mass.", "Values are capped at 50 mₑ. A heavier mass is only rough, and the interpolation's noise can make it far too light.", "These masses can depend strongly on the U, and with the same U two codes differed by a quarter in one of our tests. Real carriers in such a crystal may hop as small polarons, which are left out.", "Coordinates of k are in the reciprocal axes of the conventional cell.", "The remaining notes are on the crystal's structure and ground state.", "In our tests on oxides of divalent Mn or Ni, the gap in r²SCAN with a U was mostly too narrow, by up to 1.8 eV.", "r²SCAN+U can choose the wrong magnetic order, or give one to a crystal that really has none."], "caution": "Some of these results are doubtful; see the notes after them.", "values": {"electron_mass_mₑ": 0.45, "electron_masses_by_direction_mₑ": {"at 29° from the normal to the ac plane": 0.42, "at 11° from a": 0.46, "at 27° from c": 0.48}, "electron_density_of_states_mass_mₑ": 0.28, "effective_density_of_conduction_states_at_300_K_per_cm3": 3.7e+18, "conduction_bottom_at": "Γ", "distance_to_the_next_conduction_band_of_its_spin_eV": 1.2, "distance_to_the_conduction_bottom_of_the_other_spin_eV": 0.16, "hole_mass_mₑ": 22, "hole_masses_by_direction_mₑ": {"at 19° from a": 12, "at 24° from b": 24, "at 6° from the normal to the ab plane": "over 50"}, "hole_density_of_states_mass_mₑ": 11, "effective_density_of_valence_states_at_300_K_per_cm3": 9.6e+20, "valence_top_at": "zone-boundary point k = (0.5, 0, −0.5)", "distance_to_the_next_valence_band_of_its_spin_eV": 0.01, "distance_to_the_valence_top_of_the_other_spin_eV": 0.0}, "structure": {"cell": {"a": 6.706, "b": 7.642, "c": 11.86, "alpha": 105.6, "beta": 92.3, "gamma": 94.4}, "sites": [["Mn", "2i", 0.0285, 0.1229, 0.1467], ["Mn", "2i", 0.1296, 0.316, 0.4455], ["Mn", "2i", 0.1851, 0.5089, 0.7292], ["Mn", "2i", 0.2004, 0.6986, 0.0278], ["Mn", "2i", 0.3464, 0.9657, 0.2925], ["Si", "2i", 0.1507, 0.076, 0.6538], ["Si", "2i", 0.2456, 0.2545, 0.9091], ["Si", "2i", 0.2989, 0.5486, 0.2662], ["Si", "2i", 0.3628, 0.7404, 0.5335], ["Si", "2i", 0.4967, 0.2237, 0.1226], ["O", "2i", 0.0426, 0.0441, 0.3187], ["O", "2i", 0.0587, 0.1544, 0.9587], ["O", "2i", 0.1063, 0.2515, 0.6107], ["O", "2i", 0.11, 0.4053, 0.2689], ["O", "2i", 0.1858, 0.4511, 0.9032], ["O", "2i", 0.1954, 0.5995, 0.5658], ["O", "2i", 0.2603, 0.6961, 0.1951], ["O", "2i", 0.2664, 0.7982, 0.8704], ["O", "2i", 0.2824, 0.9449, 0.5589], ["O", "2i", 0.2984, 0.1398, 0.7765], ["O", "2i", 0.339, 0.0696, 0.1435], ["O", "2i", 0.3897, 0.6762, 0.3932], ["O", "2i", 0.4196, 0.23, 0.3997], ["O", "2i", 0.4481, 0.2587, 0.9927], ["O", "2i", 0.484, 0.4265, 0.2161]], "relaxed_in": "r²SCAN+U (U = 1.7 eV on Mn)", "starting_structure": "a measured one from the Crystallography Open Database"}, "ground_state": {"method": "r²SCAN+U", "program": "dft", "energy_above_hull_meV_per_atom": 0, "magnetic_order": "ferrimagnetic", "kind_of_order_is_decided_in_this_method": false}, "notes_on_the_results": {"notes": ["Holes, whose edge lies at the zone-boundary point k = (0.5, 0, −0.5): 12.2 mₑ at 19° from a, 23.7 at 24° from b and 83 at 6° from the normal to the ab plane, with a harmonic mean of 22.0. Their density-of-states mass, that of one band with both spins which would hold as many carriers as all their valleys do, is 11.4 mₑ. At the edge's own wavevector, the next band of its spin lies 0.12 eV lower. Among the states within 0.1 eV of the edge, that vertical distance falls to about 0.01 eV. The other spin's edge lies at about the same level.", "The remaining notes are on the crystal's structure and ground state.", "The magnetic order is undecided, since the lowest states are too close to rank with confidence.", "The gap depends on the order: in r²SCAN+U and on the same k-points, another state, with opposed spins and no net moment, has a gap that is 0.08 eV wider."], "on_the_method": {"known_error": "We have no test on magnets or on bands as narrow as its holes', whose masses depend strongly on the functional and the U, and whose real carriers often hop as small polarons."}}, "run_times": {"this_property": ["r²SCAN+U single point with band energies, 9 runs (50 atoms, 96 k-points, spin-polarised): from 2.6 min (bands at 46 k-points) to 5.4 min (bands at 160 k-points) on 16 vCPUs (AMD EPYC), summing to 40 min.", "BoltzTraP2, band interpolation and Boltzmann transport (50 atoms, 16 bands, 562 irreducible k-points): 7 s on 4 vCPUs (Intel Xeon).", "Together these used 11 vCPU-hours."]}}